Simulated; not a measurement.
{"formula": "RuI2Br", "space_group": "Ama2", "property": "plasma frequency and Fermi velocity", "method": {"name": "r²SCAN+rVV10", "program": "The DFT code and BoltzTraP2 26.3.1", "known_error": "In our tests on 28 metals, its plasma frequencies missed the measured ones by 13% in the median and were mostly too high, most of all in the magnets Fe and FeSn, at 1.7 and 2.6 times the measured."}, "notes": ["BoltzTraP2 interpolated the bands from 650 irreducible k-points. The sums over the Fermi surface are at 300 K, without spin–orbit coupling. The plasma frequency is Drude's, unscreened. All electrons are taken to have one mean free path λ, which isn't calculated. Correlations that make electrons heavier are left out.", "These are the figures of the magnetic order that is given, and can change much with that order.", "The remaining notes are on the crystal's structure and ground state.", "Without a U, r²SCAN+rVV10 can turn an insulating oxide or halide with moments into a metal.", "The magnetic orders were compared without spin–orbit coupling, which is strong on Ru, and can change which is lowest.", "r²SCAN+rVV10 can give a metal moments that are too large, or that the real one lacks, and can choose the wrong order."], "caution": "The crystal's structure or ground state is in some doubt; see the notes after the results.", "values": {"plasma_frequency_eV": 1.05, "rms_fermi_velocity_1e5_m_per_s": 1.71, "resistivity_times_mean_free_path_1e-16_ohm_m2": 77.5, "lowest_plasma_frequency_eV": 0.91, "highest_plasma_frequency_eV": 1.2, "resistivity_times_mean_free_path_along_best_axis_1e-16_ohm_m2": 58.8, "resistivity_times_mean_free_path_along_worst_axis_1e-16_ohm_m2": 100, "spin_polarisation_of_current_percent": -100}, "structure": {"cell": {"a": 6.306, "b": 6.782, "c": 11.607}, "sites": [["Ru", "4a", 0, 0, 0], ["I", "4b", 0.25, 0.157, 0.1582], ["I", "4b", 0.25, 0.1804, 0.4973], ["Br", "4b", 0.25, 0.1431, 0.849]], "relaxed_in": "r²SCAN+rVV10", "starting_structure": "a calculated one from the Open Quantum Materials Database"}, "ground_state": {"method": "r²SCAN+rVV10", "program": "dft", "energy_above_hull_meV_per_atom": 11, "magnetic_order": "ferromagnetic"}, "notes_on_the_results": {"notes": ["The plasma frequency is 1.20 eV along a, 1.03 along b and 0.91 along c, with a root mean square of 1.05.", "The resistivity times λ is 58.8 × 10⁻¹⁶ Ω m² along a, 85.2 along b and 100 along c, with a harmonic mean of 77.5.", "The mean plasma frequency is 0.01 eV for the majority spin and 1.05 eV for the minority spin, which add in squares. In these sums the two spins have 0.00 and 0.45 states per eV and atom. With one relaxation time, the current's spin polarisation is 100%, in favour of the minority spin.", "The remaining notes are on the crystal's structure and ground state.", "A distortion to a lower symmetry shifts atoms by up to 0.06 Å, which is averaged out in the structure that is given."]}, "run_times": {"this_property": ["r²SCAN+rVV10 single point with band energies, 5 runs (8 atoms, 360 k-points, spin-polarised): from 43 s (bands at 96 k-points) to 1.8 min (bands at 650 k-points) on 16 vCPUs (Intel Xeon), summing to 6.9 min.", "BoltzTraP2, band interpolation and Boltzmann transport, 3 runs (8 atoms, 9 bands): from 3 s (96 irreducible k-points) to 4 s (650 irreducible k-points) on 4 vCPUs (Intel Xeon), summing to 10 s.", "Together these used 1.9 vCPU-hours."]}}